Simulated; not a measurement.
{"formula": "Na2Cr2TaSe6", "space_group": "C2/m", "property": "electric field gradients and quadrupole couplings", "method": {"name": "r²SCAN", "program": "dft", "known_error": "In our tests on 74 crystals, none a known magnet or with a U, 83 quadrupole couplings lay typically 10% from the measured ones, but small ones can be far off, and in four salts with nearly degenerate d orbitals Fe's Mössbauer splittings were mostly 1.6 to 3 times too large."}, "notes": ["The gradients are for atoms at rest. Vzz is the tensor's principal value of largest size. A coupling is the size of eQVzz/h, for the isotope's tabulated quadrupole moment Q (Stone, IAEA, INDC(NDS)-0833, 2021). A site's number counts its element's sites in the structure's order.", "Spin–orbit coupling is left out, which can move the gradients at and beside Ta. In our tests it moved some heavy elements' by next to nothing, and Bi's in Bi₂Se₃ by over half.", "The gradients are those of the magnetic state, whose order, uneven filling of the orbitals or slight distortion can give a site a gradient or an asymmetry that the structure's symmetry forbids. Where it makes a site's atoms differ, the largest is given. An NQR line leaves out the hyperfine field of that order, which would split it.", "The remaining notes are on the crystal's structure and ground state.", "r²SCAN can choose the wrong magnetic order, or give one to a crystal that really has none."], "caution": "Some of these results are doubtful; see the notes after them.", "structure": {"cell": {"a": 6.37, "b": 11.344, "c": 7.304, "beta": 107.03}, "sites": [["Na", "4g", 0, 0.1665, 0], ["Cr", "4h", 0, 0.3338, 0.5], ["Ta", "2c", 0, 0, 0.5], ["Se", "4i", 0.267, 0, 0.2915], ["Se", "8j", 0.2326, 0.1711, 0.7028]], "relaxed_in": "r²SCAN", "starting_structure": "a calculated one from the Alexandria database"}, "values": {"sites": {"Na": {"Vzz_1e21_V_per_m2": -0.33, "asymmetry": 0.07, "Vzz_axis": "at 44° to its shortest bond (to Se)", "isotope": "23Na", "quadrupole_coupling_size_MHz": 0.823, "highest_NQR_line_MHz": 0.412}, "Cr": {"Vzz_1e21_V_per_m2": 1.12, "asymmetry": 0.88, "isotope": "53Cr", "quadrupole_coupling_size_MHz": 4.06, "highest_NQR_line_MHz": 2.28}, "Ta": {"Vzz_1e21_V_per_m2": 10.7, "asymmetry": 0.65, "isotope": "181Ta", "quadrupole_coupling_size_MHz": 817, "highest_NQR_line_MHz": 167}, "Se1": {"Vzz_1e21_V_per_m2": -5.61, "asymmetry": 0.36}, "Se2": {"Vzz_1e21_V_per_m2": -5.89, "asymmetry": 0.66}}}, "ground_state": {"method": "r²SCAN", "program": "dft", "energy_above_hull_meV_per_atom": 59, "magnetic_order": "ferromagnetic", "kind_of_order_is_decided_in_this_method": false}, "notes_on_the_results": {"notes": ["Where the asymmetry is near 1, Vzz's sign and axis say little.", "The remaining notes are on the crystal's structure and ground state.", "The magnetic order is undecided, since the lowest states are too close to rank with confidence.", "Calculated moments can open a gap as narrow as this crystal's in one that is really a metal, as r²SCAN's do in TaSe₂, though a real gap may also be wider."]}, "run_times": {"this_property": ["r²SCAN single point with electric field gradients (11 atoms, 160 k-points, spin-polarised): 37 s on 16 vCPUs (Intel Xeon)."]}}